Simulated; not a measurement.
{"formula": "BaCu2O4", "space_group": "I4_1/a", "property": "dielectric response", "method": {"name": "r²SCAN perturbation theory, at 0 K", "program": "dft"}, "notes": ["In our tests on crystals that have gaps under 1.5 eV and no Pb or Bi, the electronic permittivity was up to 40% off.", "Our six compounds of Cu had electronic permittivities 15 to 38% too high.", "The indices and the reflectance, at normal incidence, hold well below the gap and above the vibrations, and the polarisability is by Clausius and Mossotti's relation. A single permittivity is a mean over directions, and the single index and the reflectance follow from the mean electronic permittivity. The principal indices are listed lowest first, and the birefringence is their spread.", "Tensors have x along a and y in the plane of a and b, and a Born tensor is that of the atom at its site's listed position, with a row for each direction of the field.", "The listed frequencies are harmonic, at Γ and transverse, with each degenerate set given once. Stability away from Γ wasn't calculated.", "The remaining notes are on the crystal's structure and ground state.", "In our tests on oxides and fluorides of Cu or Ag that is beyond divalent, the gap in r²SCAN was typically 45 to 65% narrower than HSE06's, which may itself be too wide."], "caution": "Some of these results are doubtful; see the notes after them.", "values": {"static_permittivity": 12.7, "electronic_permittivity": 8.25, "ionic_permittivity": 4.47, "refractive_index": 2.87, "principal_refractive_indices": [2.6, 2.6, 3.353], "birefringence": 0.753, "reflectance_below_the_gap": 0.234, "electronic_polarisability_Å3_per_formula_unit": 15.7, "static_permittivity_tensor": [[10.6, 0, 0], [0, 10.6, 0], [0, 0, 16.9]], "electronic_permittivity_tensor": [[6.76, 0, 0], [0, 6.76, 0], [0, 0, 11.2]], "born_charges_e": [{"site": "Ba", "mean": 2.79, "tensor": [[2.81, 0.04, 0], [-0.04, 2.81, 0], [0, 0, 2.74]]}, {"site": "Cu", "mean": 1.68, "tensor": [[2.29, -0.61, 0.24], [-0.85, 0.58, 0.74], [-1.15, 0.33, 2.17]]}, {"site": "O", "mean": -1.54, "tensor": [[-1.3, -0.5, -0.26], [-0.37, -1.54, -0.55], [-0.44, -0.79, -1.77]]}], "infrared_active_frequencies_cm-1": [111, 126, 169, 188, 200, 271, 328, 359, 552, 577, 628, 649], "permittivity_that_each_adds": [1.22, 1.6, 0.01, 0.01, 0.02, 0.26, 0.12, 0.19, 0.27, 0.03, 0.42, 0.32], "other_optical_frequencies_cm-1": [116, 119, 149, 182, 184, 239, 284, 334, 380, 419, 441, 498, 538, 559, 597, 640, 675], "highest_polar_longitudinal_frequency_cm-1": 676}, "structure": {"origin_choice": 2, "cell": {"a": 6.27, "c": 9.456}, "sites": [["Ba", "4a", 0, 0.25, 0.125], ["Cu", "8d", 0, 0, 0.5], ["O", "16f", 0.1462, 0.0058, 0.6682]], "relaxed_in": "r²SCAN", "starting_structure": "a calculated one, made by putting other elements into a structure from the Materials Project or the Crystallography Open Database and relaxing it with the learned potential PET-OMat"}, "ground_state": {"method": "r²SCAN", "program": "dft", "energy_above_hull_meV_per_atom": 42, "magnetic_order": "none"}, "notes_on_the_results": {"notes": ["The k-mesh may be coarse for the vibrations. It wasn't refined further, since a small error in their forces would change the static permittivity by under 4%.", "The least direct gap is only 1.03 eV in r²SCAN, whose gaps are usually too narrow, so the electronic permittivity and the figures that follow from it may be too large. In our tests r²SCAN's ε∞ was 7% above measurement in GaAs, but 29% in Cu₂O, whose band edge has d states.", "Of the 4.47 that the ions add to the mean permittivity, 1.60 comes from the vibration at 126 cm⁻¹ (kinetic energy 56% Ba and 35% Cu), 1.22 from that at 111 cm⁻¹ (45% Ba, 41% Cu and 14% O) and 0.42 from that at 628 cm⁻¹ (75% O and 25% Cu). The polar vibrations' mean frequency, weighted by what each adds and taken over inverse squares, is 146 cm⁻¹.", "The lowest optical vibration's kinetic energy is 45% Ba, 41% Cu and 14% O, and the highest one's 84% O and 16% Cu.", "The structure's symmetry forbids piezoelectricity.", "The remaining notes are on the crystal's structure and ground state.", "The crystal lies 42 meV per atom above another structure of this formula, one from our own calculations in space group Cmmm."], "on_the_method": {"known_error": "In our tests against measurements, in r²SCAN, electronic permittivities over 5, in transition metals' compounds, were typically 16% too high (12 crystals), and static ones under 20 in those compounds were 13% off (10, mostly measured at room temperature)."}}, "run_times": {"this_property": ["r²SCAN DFPT Γ-point phonons, permittivity and Born charges with their ground state (14 atoms, 5×5×5 k-mesh, further k-points of its own for the field's response): 47 s on 16 vCPUs (AMD EPYC)."]}}